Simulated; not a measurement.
{"formula": "Sr2CoSi2O7", "space_group": "P-42_1m", "property": "electronic permittivity and Born charges", "method": {"name": "HSE06 perturbation theory, with the ions held, on the structure from r²SCAN+U (U = 2.3 eV on Co), in its magnetic order", "program": "dft", "known_error": "In our tests of HSE06 on 15 magnetic insulators, beside four in which it gave no value or didn't finish, the electronic permittivity was typically 6% from the measured one, and no crystal's mean error was much over 10%, except in two compounds of Eu, whose values were 20 and 51% too high."}, "notes": ["The indices and the reflectance, at normal incidence, hold well below the gap and above the vibrations, and the polarisability is by Clausius and Mossotti's relation. A single permittivity is a mean over directions, and the single index and the reflectance follow from the mean electronic permittivity. The principal indices are listed lowest first, and the birefringence is their spread.", "Tensors have x along a and y in the plane of a and b, and a Born tensor is that of the atom at its site's listed position, with a row for each direction of the field. An element's sites are numbered in the structure's order.", "The structure's stability wasn't tested in HSE06.", "The remaining notes are on the crystal's structure and ground state.", "In our tests on oxides, the gap in r²SCAN with a U missed measured ones by 0.5 eV on average, and was about as often too wide as too narrow.", "r²SCAN+U can choose the wrong magnetic order, or give one to a crystal that really has none."], "values": {"electronic_permittivity": 2.8, "refractive_index": 1.67, "principal_refractive_indices": [1.659, 1.682, 1.682], "birefringence": 0.023, "reflectance_below_the_gap": 0.064, "electronic_polarisability_Å3_per_formula_unit": 14.9, "electronic_permittivity_tensor": [[2.83, 0, 0], [0, 2.83, 0], [0, 0, 2.75]], "born_charges_e": [{"site": "Sr", "mean": 2.47, "tensor": [[2.41, 0.2, -0.1], [0.2, 2.41, -0.1], [-0.1, -0.1, 2.6]]}, {"site": "Co", "mean": 2.07, "tensor": [[2.37, 0.01, 0], [-0.01, 2.37, 0], [0, 0, 1.48]]}, {"site": "Si", "mean": 2.96, "tensor": [[3.0, -0.02, -0.04], [-0.02, 3.0, -0.04], [0.01, 0.01, 2.87]]}, {"site": "O1", "mean": -1.97, "tensor": [[-2.18, 0.79, 0], [0.79, -2.18, 0], [0, 0, -1.56]]}, {"site": "O2", "mean": -1.79, "tensor": [[-1.57, -0.08, -0.04], [-0.08, -1.57, -0.04], [0, 0, -2.23]]}, {"site": "O3", "mean": -1.85, "tensor": [[-1.68, -0.29, 0.08], [-0.33, -2.26, -0.06], [0.07, 0.03, -1.6]]}]}, "measured": ["Measured: refractive index 1.6487 (at 589 nm, middle principal value).", "Measured: refractive index 1.6766 (at 589 nm, greatest principal value)."], "structure": {"cell": {"a": 8.036, "c": 5.165}, "sites": [["Sr", "4e", 0.1658, 0.6658, 0.4934], ["Co", "2a", 0, 0, 0], ["Si", "4e", 0.3618, 0.8618, 0.0548], ["O", "2c", 0, 0.5, 0.8381], ["O", "4e", 0.3602, 0.8602, 0.7449], ["O", "8f", 0.0795, 0.1917, 0.7991]], "relaxed_in": "r²SCAN+U (U = 2.3 eV on Co)", "starting_structure": "a calculated one from the Materials Project"}, "ground_state": {"method": "r²SCAN+U", "program": "dft", "energy_above_hull_meV_per_atom": 0, "magnetic_order": "antiferromagnetic"}, "run_times": {"this_property": ["HSE06 single point (24 atoms, 8 k-points, spin-polarised): 1.9 min on 16 vCPUs (AMD EPYC).", "HSE06 DFPT permittivity and Born charges with their ground state (24 atoms, 8 k-points, further k-points of its own for the field's response, spin-polarised): 6.2 min on 16 vCPUs (Intel Xeon Platinum 8488C).", "Together these used 2.2 vCPU-hours."]}}